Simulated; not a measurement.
{"formula": "LaInO3", "space_group": "Pnma", "property": "point defect", "of": {"defect": "Gd on La's site"}, "method": {"name": "HSE06 supercell at one k-point, with the atoms held where r²SCAN left them after a search in PBEsol, and corrected for its size, with the 4f electrons of Gd held in the core, as many as Gd³⁺ has", "program": "VASP 6.6.1, with our DFT code for the band gap and the permittivities, and pydefect 0.10.1 for the correction", "known_error": "This sort of defect wasn't checked systematically, but donors' levels deeper than 0.1 eV were 0.3 eV from measured ones on average, and anion vacancies' 0.5 eV; any level at which the 4f shell of Gd gains or loses an electron is missing, and so is any charge that needs one."}, "notes": ["Charges from +2 to −2 were calculated, in a supercell of 80 atoms whose images lie 11.5 Å apart. There, at one mean-value k-point, away from Γ, VASP relaxed 15 defect structures with PBEsol, and then, with r²SCAN, the best at each charge that the defect held. A relaxation stops, often at its first step in the second functional, once it is predicted to gain under 4 meV more in the first or 8 meV in the second, and that gain is counted. One that runs out of steps may have up to 50 meV left. The size correction (after Kumagai and Oba) uses a static permittivity of 22 to 28 by axis.", "An electron that might trap itself beside it wasn't sought.", "The remaining notes are on the crystal's structure and ground state.", "The gap in r²SCAN is typically 20 to 30% too narrow, by our tests."], "caution": "Some of these results are doubtful; see the notes after them.", "values": {"stable_charges": null, "transition_levels": null}, "structure": {"cell": {"a": 5.95, "b": 8.251, "c": 5.735}, "sites": [["La", "4c", 0.0533, 0.25, 0.4845], ["In", "4a", 0, 0, 0], ["O", "4c", 0.4552, 0.25, 0.6129], ["O", "8d", 0.1983, 0.5597, 0.696]], "relaxed_in": "r²SCAN", "starting_structure": "a measured one from the Crystallography Open Database"}, "ground_state": {"method": "r²SCAN", "program": "our DFT code", "energy_above_hull_meV_per_atom": 0, "magnetic_order": "none"}, "notes_on_the_results": {"notes": ["VASP then ran HSE06 on three of the defect's structures and on the perfect cell, with the atoms held. Those are the states that were stable in r²SCAN or might become so, and the hybrid hasn't tested any other charge. The valence-band top is the perfect cell's highest level, moved by r²SCAN's step from its k-point to the true top, and the gap of 4.3 eV is HSE06's by our DFT code.", "Its levels in HSE06 aren't settled, since the study in r²SCAN, with self-interaction taken out, traps a hole on it, and the hybrid binds it less than that study does, and by under 0.6 eV if at all, on a structure from that study.", "Counting from the valence-band top, the study from r²SCAN's energies, in the same gap, has (+2/+1) unsettled at 0.06 eV; (+1/0) at 0.38 eV. That study's energy at a charge of +1 isn't plain r²SCAN's, whose self-interaction tends to spread a carrier. The trapped hole's energy is taken from its orbital, as calculated in the same structure without that carrier. Not all of that study's levels are settled.", "These further numbers aren't settled. By HSE06's own states, at +2, +1 and 0, the metastable (+1/0) lies 0.07 eV above the valence-band top, and (+2/0) lies 0.35 eV above the valence-band top.", "The remaining notes are on the crystal's structure and ground state.", "Only estimates put some other structures of this formula higher, so one may still be lower. They rest partly on a stored DFT result in our DFT code's r²SCAN, and partly on structures that a learned potential relaxed, and DFT didn't."]}, "run_times": {"this_property": ["Our DFT code, r²SCAN single point (20 atoms, 36 k-points): 11 s on 4 vCPUs (Intel Xeon 6975P-C).", "Our DFT code, HSE06 single point with band energies (20 atoms, 24 k-points, bands at 2 k-points): 52 s on 16 vCPUs (AMD EPYC).", "Our DFT code, r²SCAN single point with band energies (20 atoms, 64 k-points, bands at 4 k-points): 9 s on 4 vCPUs (AMD EPYC 9R45).", "Our DFT code, r²SCAN DFPT Γ-point phonons, permittivity and Born charges with their ground state (20 atoms, 36 k-points, further k-points of its own for the field's response): 1.9 min on 4 vCPUs (AMD EPYC 9R45).", "pydefect, finite-size charge corrections, 26 runs: 2 to 5 s each on 4 vCPUs (AMD EPYC), summing to 75 s.", "Its runs, timed or not, include those on the perfect crystal, and the semilocal search for the defect's structures."]}}